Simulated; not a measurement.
{"formula": "HfSiO4", "space_group": "I4_1/amd", "property": "a dopant's or impurity's charge states, levels and formation energy", "of": {"defect": "Ir on Hf's site"}, "series": ["Guests on Hf's site in HfSiO4 (I4_1/amd)", "Ir on Hf's site in different crystals"], "results": {"r²SCAN": {"method": {"name": "r²SCAN supercell at one k-point, searched from several starting structures in PBEsol, corrected for its size, and set against HSE06's band edges", "program": "VASP 6.6.1 for the supercells and the alignment of the band edges, and our DFT code for the host's permittivities, gap in HSE06 and competing phases, with our own scripts for the search, the relaxations and the size correction", "known_error": "As it's run here, against 33 measured levels of 4d and 5d metals on a site (21 in Si or Ge), this method was 0.18 eV off on average, or 14% of the gap (35% at worst), and mostly too high, where guessing mid-gap is 26% off. Any that it didn't find in the gap (5) count as at its edge. That passed our mark. The tests of the method as it's run here weren't blind: the calculation, and our rules for which values count, were refined after results on those cases had been seen, though nothing was fitted to them. Formation energies were checked only for 8 interstitial 3d metals in Si, and were 0.43 eV (16%) from measured ones on average, and mostly too low.", "formation_energies": "They are VASP's, and aren't shifted to our DFT code's, since no repeat in that code gave one. Only one of the host's elements is set by our DFT code's formation energy of the host. VASP's PAW files here are lighter, and on 247 binary compounds such files' formation energies differed from our DFT code's by 2% on average, but by up to 0.6 eV an ion in oxides."}, "values": {"stable_charges": null, "transition_levels": null, "formation_energy_with_fermi_level_at_valence_band_top_eV": null, "formation_energy_with_fermi_level_in_mid_gap_eV": null}}, "HSE06": {"method": {"name": "HSE06 supercell at one k-point, with the atoms relaxed from where r²SCAN left them after a search in PBEsol, and also from where the other hybrid did, and corrected for its size", "program": "Our DFT code, after the semilocal runs in VASP 6.6.1, with our own scripts for the search, the relaxations and the size correction", "known_error": "As it's run here, against 33 measured levels of 4d and 5d metals on a site (21 in Si or Ge), this method was 0.12 eV off on average, or 10% of the gap (32% at worst), and mostly too high, where guessing mid-gap is 26% off. Any that it didn't find in the gap (6) count as at its edge. That passed our mark. The tests of the method as it's run here weren't blind: the calculation, and our rules for which values count, were refined after results on those cases had been seen, though nothing was fitted to them."}, "values": {"stable_charges": null, "transition_levels": null}}, "DD-RSH-CAM": {"method": {"name": "DD-RSH-CAM supercell at one k-point, with the atoms relaxed from where r²SCAN left them after a search in PBEsol, and also from where the other hybrid did, and corrected for its size", "program": "Our DFT code, after the semilocal runs in VASP 6.6.1, with our own scripts for the search, the relaxations and the size correction", "known_error": "As it's run here, against 31 measured levels of 4d and 5d metals on a site (21 in Si or Ge), this method was 0.17 eV off on average, or 13% of the gap (32% at worst), and mostly too high, where guessing mid-gap is 25% off. Any that it didn't find in the gap (6) count as at its edge. That passed our mark. It gave no value for 2 more. The tests of the method as it's run here weren't blind: the calculation, and our rules for which values count, were refined after results on those cases had been seen, though nothing was fitted to them."}, "values": {"stable_charges": null, "transition_levels": null}}}, "agreement": "No functional gave this defect settled charges or levels, so there are none to compare. At a charge of +3 their spins differ, with a net moment of 0 μB in r²SCAN, 2 μB in HSE06 and 2 μB in DD-RSH-CAM. At a charge of +2 their spins differ, with a net moment of 1 μB in r²SCAN, 1 μB in HSE06 and 3 μB in DD-RSH-CAM.", "explaining_quantities": {"about": "These are for the first supercell, and the charges that came out stable, except those whose energy is only an estimate. Each functional relaxes from the last one's structure, and stops once it's predicted to gain under 8 meV more (16 in r²SCAN, after its first step), so distances may be a few hundredths of an Å off its own minimum, or still the last one's. One k-point can split bonds that should be equal, by as much as 6% for a soft centre in a narrow gap, and so a splitting of that size doesn't show a real distortion. A guest's move off its site may be false too. Orbitals are Kohn–Sham ones at the supercell's one k-point, which misses the band edges, and count from that functional's own valence-band top with no correction for the cell's charge, so they aren't transition levels. The nearest atoms needn't all be bonded.", "host_band_edges_on_r²SCAN's_structure_with_the_mean_potentials_aligned": {"r²SCAN": {"valence_band_top_eV": 0.0, "conduction_band_bottom_eV": 5.95}, "HSE06": {"valence_band_top_eV": -0.82, "conduction_band_bottom_eV": 6.43}}, "r²SCAN": {"moments_and_shares": "within VASP's atomic spheres", "nearest_atoms_of_the_replaced_atom_Å": {"O": [2.11, 2.11, 2.11, 2.11, 2.26, 2.26, 2.26, 2.26]}, "by_charge": {"+2": {"is_settled": false, "nearest_atoms_Å": {"O": [1.97, 2.02, 2.02, 2.06, 2.06, 2.07, 2.09], "Si": [2.87]}, "guest_off_its_site_Å": 0.23, "largest_move_of_a_host_atom_Å": 0.41, "the_cell's_moment_μB": 1, "moment_on_the_guest_μB": 0.45, "highest_filled_orbital": {"eV": 0.0, "percent_on_the_guest": 3}, "lowest_empty_orbital": {"eV": 0.37, "percent_on_the_guest": 47}}, "+1": {"is_settled": false, "nearest_atoms_Å": {"O": [2.01, 2.06, 2.07, 2.06, 2.06, 2.07, 2.13], "Si": [2.86]}, "guest_off_its_site_Å": 0.22, "largest_move_of_a_host_atom_Å": 0.42, "the_cell's_moment_μB": 0, "highest_filled_orbital": {"eV": 0.47, "percent_on_the_guest": 50}, "lowest_empty_orbital": {"eV": 1.84, "percent_on_the_guest": 58}}, "0": {"is_settled": false, "nearest_atoms_Å": {"O": [2.0, 2.0, 2.0, 2.0, 2.17, 2.17, 2.9], "Si": [2.65]}, "guest_off_its_site_Å": 0.46, "largest_move_of_a_host_atom_Å": 0.24, "the_cell's_moment_μB": 1, "moment_on_the_guest_μB": 0.66, "highest_filled_orbital": {"eV": 1.02, "percent_on_the_guest": 70}, "lowest_empty_orbital": {"eV": 1.62, "percent_on_the_guest": 70}}, "-1": {"is_settled": false, "nearest_atoms_Å": {"O": [2.04, 2.04, 2.07, 2.07, 2.21, 2.21, 2.91], "Si": [2.63]}, "guest_off_its_site_Å": 0.45, "largest_move_of_a_host_atom_Å": 0.25, "the_cell's_moment_μB": 0, "highest_filled_orbital": {"eV": 1.92, "percent_on_the_guest": 75}, "lowest_empty_orbital": {"eV": 4.29, "percent_on_the_guest": 70}}, "-2": {"is_settled": false, "nearest_atoms_Å": {"O": [2.09, 2.09, 2.13, 2.16, 2.39, 2.44, 2.91], "Si": [2.56]}, "guest_off_its_site_Å": 0.46, "largest_move_of_a_host_atom_Å": 0.56, "the_cell's_moment_μB": 1, "moment_on_the_guest_μB": 0.81, "highest_filled_orbital": {"eV": 3.11, "percent_on_the_guest": 73}, "lowest_empty_orbital": {"eV": 5.11, "percent_on_the_guest": 81}}, "-3": {"is_settled": false, "nearest_atoms_Å": {"O": [2.08, 2.09, 2.09, 2.1, 2.69, 2.89, 3.03], "Si": [2.33]}, "guest_off_its_site_Å": 0.69, "largest_move_of_a_host_atom_Å": 1.32, "the_cell's_moment_μB": 0, "highest_filled_orbital": {"eV": 2.61, "percent_on_the_guest": 81}, "lowest_empty_orbital": {"eV": 5.5, "percent_on_the_guest": 67}}, "-5": {"is_settled": false, "nearest_atoms_Å": {"O": [2.08, 2.08, 2.39, 2.65, 2.82, 2.99], "Si": [2.23], "Hf": [2.59]}, "guest_off_its_site_Å": 0.76, "largest_move_of_a_host_atom_Å": 1.29, "the_cell's_moment_μB": 0, "highest_filled_orbital": {"eV": 3.0, "percent_on_the_guest": 80}, "lowest_empty_orbital": {"eV": 5.8, "percent_on_the_guest": 49}}}}, "HSE06": {"moments_and_shares": "Hirshfeld's and Voronoi's, in our DFT code", "nearest_atoms_of_the_replaced_atom_Å": {"O": [2.12, 2.12, 2.12, 2.12, 2.26, 2.26, 2.26, 2.26]}, "by_charge": {"+3": {"is_settled": false, "nearest_atoms_Å": {"O": [1.94, 1.98, 1.99, 2.02, 2.02, 2.04, 2.06], "Si": [2.85]}, "guest_off_its_site_Å": 0.21, "largest_move_of_a_host_atom_Å": 0.59, "the_cell's_moment_μB": 2, "moment_on_the_guest_μB": 0.52, "highest_filled_orbital": {"eV": -0.05, "percent_on_the_guest": 0}, "lowest_empty_orbital": {"eV": 1.34, "percent_on_the_guest": 44}}, "+2": {"is_settled": false, "nearest_atoms_Å": {"O": [1.94, 1.99, 1.99, 2.02, 2.02, 2.06, 2.07], "Si": [2.85]}, "guest_off_its_site_Å": 0.24, "largest_move_of_a_host_atom_Å": 0.41, "the_cell's_moment_μB": 1, "moment_on_the_guest_μB": 0.52, "highest_filled_orbital": {"eV": 0.03, "percent_on_the_guest": 0}, "lowest_empty_orbital": {"eV": 1.36, "percent_on_the_guest": 44}}, "+1": {"is_settled": false, "nearest_atoms_Å": {"O": [1.99, 2.03, 2.03, 2.05, 2.05, 2.05, 2.12], "Si": [2.84]}, "guest_off_its_site_Å": 0.24, "largest_move_of_a_host_atom_Å": 0.42, "the_cell's_moment_μB": 0, "highest_filled_orbital": {"eV": 0.4, "percent_on_the_guest": 37}, "lowest_empty_orbital": {"eV": 3.3, "percent_on_the_guest": 51}}, "0": {"is_settled": false, "nearest_atoms_Å": {"O": [1.97, 1.97, 1.98, 1.98, 2.16, 2.16, 2.91], "Si": [2.63]}, "guest_off_its_site_Å": 0.48, "largest_move_of_a_host_atom_Å": 0.23, "the_cell's_moment_μB": 1, "moment_on_the_guest_μB": 0.69, "highest_filled_orbital": {"eV": 0.88, "percent_on_the_guest": 58}, "lowest_empty_orbital": {"eV": 2.96, "percent_on_the_guest": 61}}, "-1": {"is_settled": false, "nearest_atoms_Å": {"O": [2.01, 2.01, 2.06, 2.06, 2.21, 2.22, 2.92], "Si": [2.61]}, "guest_off_its_site_Å": 0.48, "largest_move_of_a_host_atom_Å": 0.25, "the_cell's_moment_μB": 0, "highest_filled_orbital": {"eV": 1.92, "percent_on_the_guest": 62}, "lowest_empty_orbital": {"eV": 5.97, "percent_on_the_guest": 60}}, "-2": {"is_settled": false, "nearest_atoms_Å": {"O": [2.08, 2.08, 2.11, 2.14, 2.32, 2.47, 2.9], "Si": [2.62]}, "guest_off_its_site_Å": 0.45, "largest_move_of_a_host_atom_Å": 0.5, "the_cell's_moment_μB": 1, "moment_on_the_guest_μB": 0.8, "highest_filled_orbital": {"eV": 3.46, "percent_on_the_guest": 65}, "lowest_empty_orbital": {"eV": 6.94, "percent_on_the_guest": 64}}, "-3": {"is_settled": false, "nearest_atoms_Å": {"O": [2.07, 2.07, 2.07, 2.08, 2.71, 2.87, 3.05], "Si": [2.32]}, "guest_off_its_site_Å": 0.71, "largest_move_of_a_host_atom_Å": 1.32, "the_cell's_moment_μB": 0, "highest_filled_orbital": {"eV": 2.75, "percent_on_the_guest": 68}, "lowest_empty_orbital": {"eV": 7.18, "percent_on_the_guest": 33}}, "-5": {"is_settled": false, "nearest_atoms_Å": {"O": [2.07, 2.07, 2.4, 2.64, 2.82, 2.97], "Si": [2.24], "Hf": [2.59]}, "guest_off_its_site_Å": 0.76, "largest_move_of_a_host_atom_Å": 1.3, "the_cell's_moment_μB": 0, "highest_filled_orbital": {"eV": 3.24, "percent_on_the_guest": 66}, "lowest_empty_orbital": {"eV": 7.19, "percent_on_the_guest": 15}}}}, "DD-RSH-CAM": {"moments_and_shares": "Hirshfeld's and Voronoi's, in our DFT code", "nearest_atoms_of_the_replaced_atom_Å": {"O": [2.13, 2.13, 2.13, 2.13, 2.26, 2.26, 2.26, 2.26]}, "by_charge": {"+3": {"is_settled": false, "nearest_atoms_Å": {"O": [1.91, 1.97, 1.97, 1.99, 2.0, 2.05, 2.06], "Si": [2.84]}, "guest_off_its_site_Å": 0.24, "largest_move_of_a_host_atom_Å": 0.41, "the_cell's_moment_μB": 2, "moment_on_the_guest_μB": 0.59, "highest_filled_orbital": {"eV": -0.01, "percent_on_the_guest": 0}, "lowest_empty_orbital": {"eV": 2.78, "percent_on_the_guest": 47}}, "+2": {"is_settled": false, "nearest_atoms_Å": {"O": [1.94, 1.95, 1.96, 1.98, 2.0, 2.12, 2.56], "Si": [2.72]}, "guest_off_its_site_Å": 0.36, "largest_move_of_a_host_atom_Å": 0.27, "the_cell's_moment_μB": 3, "moment_on_the_guest_μB": 1.34, "highest_filled_orbital": {"eV": 0.0, "percent_on_the_guest": 0}, "lowest_empty_orbital": {"eV": 3.61, "percent_on_the_guest": 55}}, "+1": {"is_settled": false, "nearest_atoms_Å": {"O": [1.99, 2.01, 2.01, 2.03, 2.04, 2.05, 2.11], "Si": [2.83]}, "guest_off_its_site_Å": 0.23, "largest_move_of_a_host_atom_Å": 0.42, "the_cell's_moment_μB": 0, "highest_filled_orbital": {"eV": 0.26, "percent_on_the_guest": 32}, "lowest_empty_orbital": {"eV": 4.94, "percent_on_the_guest": 52}}, "0": {"is_settled": false, "nearest_atoms_Å": {"O": [1.95, 1.95, 1.97, 1.97, 2.19, 2.19, 2.91], "Si": [2.63]}, "guest_off_its_site_Å": 0.48, "largest_move_of_a_host_atom_Å": 0.23, "the_cell's_moment_μB": 1, "moment_on_the_guest_μB": 0.75, "highest_filled_orbital": {"eV": 0.67, "percent_on_the_guest": 54}, "lowest_empty_orbital": {"eV": 4.66, "percent_on_the_guest": 65}}, "-1": {"is_settled": false, "nearest_atoms_Å": {"O": [1.99, 1.99, 2.05, 2.05, 2.24, 2.24, 2.92], "Si": [2.61]}, "guest_off_its_site_Å": 0.48, "largest_move_of_a_host_atom_Å": 0.24, "the_cell's_moment_μB": 0, "highest_filled_orbital": {"eV": 1.78, "percent_on_the_guest": 60}, "lowest_empty_orbital": {"eV": 7.83, "percent_on_the_guest": 60}}, "-2": {"is_settled": false, "nearest_atoms_Å": {"O": [2.1, 2.1, 2.12, 2.14, 2.28, 2.52, 2.89], "Si": [2.65]}, "guest_off_its_site_Å": 0.44, "largest_move_of_a_host_atom_Å": 0.46, "the_cell's_moment_μB": 1, "moment_on_the_guest_μB": 0.82, "highest_filled_orbital": {"eV": 3.48, "percent_on_the_guest": 64}, "lowest_empty_orbital": {"eV": 8.82, "percent_on_the_guest": 25}}, "-3": {"is_settled": false, "nearest_atoms_Å": {"O": [2.08, 2.08, 2.08, 2.09, 2.74, 2.85, 3.06], "Si": [2.33]}, "guest_off_its_site_Å": 0.71, "largest_move_of_a_host_atom_Å": 1.3, "the_cell's_moment_μB": 0, "highest_filled_orbital": {"eV": 2.95, "percent_on_the_guest": 68}, "lowest_empty_orbital": {"eV": 8.86, "percent_on_the_guest": 2}}, "-5": {"is_settled": false, "nearest_atoms_Å": {"O": [2.08, 2.08, 2.43, 2.67, 2.82, 2.94], "Si": [2.26], "Hf": [2.59]}, "guest_off_its_site_Å": 0.76, "largest_move_of_a_host_atom_Å": 1.3, "the_cell's_moment_μB": 0, "highest_filled_orbital": {"eV": 3.53, "percent_on_the_guest": 62}, "lowest_empty_orbital": {"eV": 8.86, "percent_on_the_guest": 5}}}}}, "structure": {"host": {"relaxed_in": "r²SCAN", "relaxed_by": "our DFT code", "origin_choice": 2, "cell": {"a": 6.581, "c": 5.971}, "sites": [["Hf", "4a", 0, 0.75, 0.125], ["Si", "4b", 0, 0.25, 0.375], ["O", "16h", 0, 0.0654, 0.1948]], "starting_structure": "a measured one from the Crystallography Open Database"}, "defect_in_r²SCAN": {"supercell_vectors_Å": [[6.581, -6.581, 5.971], [6.581, 6.581, 5.971], [-6.581, -6.581, 5.971]], "the_16_nearest_atoms_from_the_guest_by_charge_Å": {"+2, not settled": [["O", 0.0, 1.96, 0.2], ["O", 1.94, -0.13, -0.54], ["O", -1.95, -0.13, -0.54], ["O", 1.17, -0.13, 1.69], ["O", -1.17, -0.13, 1.69], ["O", 0.0, 0.84, -1.9], ["O", 0.0, -2.08, 0.14], ["Si", 0.0, -0.13, 2.86], ["O", -0.01, -1.62, -2.4], ["Si", 0.0, -0.27, -3.17], ["Si", 0.0, 3.2, 1.34], ["Si", 0.0, -3.32, 1.29], ["Si", 3.2, -0.14, -1.68], ["Si", -3.2, -0.14, -1.68], ["Hf", 3.37, -0.14, 1.34], ["Hf", -3.37, -0.14, 1.35]], "+1, not settled": [["O", 0.0, -2.0, 0.2], ["O", 1.99, 0.14, -0.53], ["O", 1.17, 0.13, 1.7], ["O", -1.17, 0.12, 1.7], ["O", -1.99, 0.14, -0.53], ["O", 0.0, -0.84, -1.89], ["O", 0.0, 2.13, 0.15], ["Si", 0.0, 0.12, 2.86], ["O", 0.01, 1.62, -2.4], ["Si", 0.0, 0.25, -3.16], ["Si", 0.0, -3.2, 1.34], ["Si", 0.0, 3.33, 1.29], ["Hf", 0.0, -3.19, -1.67], ["Hf", 3.35, 0.14, 1.33], ["Hf", -3.35, 0.14, 1.33], ["Si", 3.21, 0.14, -1.66]], "0, not settled": [["O", 1.25, 0.0, 1.56], ["O", -1.25, 0.0, 1.56], ["O", 0.0, -2.0, -0.02], ["O", 0.0, 2.0, -0.02], ["O", 1.99, 0.0, -0.86], ["O", -1.99, 0.0, -0.86], ["Si", 0.0, 0.0, 2.65], ["O", 0.0, -1.33, -2.58], ["O", 0.0, 1.34, -2.58], ["Si", 0.0, -3.27, 1.05], ["Si", 0.0, 3.27, 1.05], ["Si", 0.0, 0.0, -3.45], ["Hf", 3.34, 0.0, 1.02], ["Hf", -3.35, 0.0, 1.02], ["Si", 3.2, 0.0, -1.95], ["Si", -3.21, 0.0, -1.95]], "-1, not settled": [["O", 1.28, -0.01, 1.6], ["O", -1.28, -0.01, 1.59], ["O", 0.0, -2.07, -0.03], ["O", 0.0, 2.07, -0.03], ["O", 2.04, 0.0, -0.84], ["O", -2.04, 0.0, -0.84], ["Si", 0.0, 0.0, 2.63], ["O", 0.0, -1.34, -2.58], ["O", 0.0, 1.34, -2.58], ["Si", 0.0, 0.0, -3.44], ["Si", 0.0, -3.28, 1.05], ["Si", 0.0, 3.28, 1.05], ["Hf", 3.31, 0.0, 1.02], ["Hf", -3.32, 0.0, 1.02], ["Si", 3.23, 0.0, -1.94], ["Si", -3.23, 0.0, -1.94]], "-2, not settled": [["O", 2.09, 0.06, 0.04], ["O", -2.09, 0.06, 0.04], ["O", 0.0, -1.97, 0.79], ["O", 0.0, 1.44, -1.61], ["O", 0.0, -1.39, -1.94], ["O", 0.0, 2.3, 0.81], ["Si", 0.0, 0.1, -2.56], ["O", 1.33, 0.11, 2.58], ["O", -1.33, 0.11, 2.58], ["Hf", 0.0, -3.2, -1.06], ["Si", 3.28, 0.11, -1.05], ["Si", -3.28, 0.11, -1.05], ["Si", 0.0, 0.12, 3.45], ["Hf", 0.0, 3.41, -1.0], ["Si", 0.0, -3.12, 1.93], ["Hf", 3.22, 0.11, 1.94]], "-3, not settled": [["O", 0.0, -1.84, 0.98], ["O", 2.07, 0.15, 0.19], ["O", -2.07, 0.16, 0.19], ["O", 0.0, 1.56, -1.4], ["Si", 0.0, 0.12, -2.33], ["O", 0.0, 2.5, 1.0], ["O", -0.01, -1.56, -2.44], ["O", 1.31, 0.26, 2.71], ["O", -1.32, 0.26, 2.71], ["Hf", 0.0, -2.94, -0.89], ["Si", 3.28, 0.25, -0.88], ["Si", -3.28, 0.25, -0.88], ["Si", 0.0, 0.29, 3.61], ["Hf", 0.0, 3.54, -0.81], ["O", 2.07, -2.98, -0.46], ["O", -2.07, -2.98, -0.46]], "-5, not settled": [["O", -2.05, -0.14, 0.28], ["O", 2.05, -0.15, 0.28], ["Si", 0.0, -0.25, -2.22], ["O", 0.0, 1.92, 1.42], ["Hf", 0.0, 2.53, -0.55], ["O", 0.0, -2.44, 1.01], ["O", 0.0, 1.56, -2.34], ["O", 0.0, -2.02, -2.2], ["O", 1.32, -0.25, 2.82], ["O", -1.32, -0.25, 2.82], ["Si", 3.26, -0.2, -0.78], ["Si", -3.26, -0.2, -0.78], ["Hf", 0.0, -3.5, -0.8], ["O", 1.24, -0.25, -3.41], ["O", 2.05, 2.99, -0.36], ["O", -2.05, 2.99, -0.36]]}}}, "notes": {"on all the methods": ["Charges from +3 to −5 were calculated, in a supercell of 96 atoms whose images lie 11.1 Å apart. There, at one mean-value k-point, away from Γ, VASP relaxed 46 defect structures with PBEsol, and then, with r²SCAN, the best at each charge that the defect held. A relaxation stops, often at its first step in the second functional, once it is predicted to gain under 4 meV more in the first or 8 meV in the second (16 after its first step), and that gain is counted. One that runs out of steps may have up to 50 meV left. The size correction (after Kumagai and Oba) uses a static permittivity of 11.6.", "Only the nearest neighbours are listed, so longer bonds may be left out.", "Every value leaves out spin–orbit coupling, which in r²SCAN hardly changes the host's gap. It is strong in the 5d shell of Ir, so any level or spin that involves that shell is less sure.", "The host was relaxed with its symmetry kept. On a coarser k-mesh that both codes took, VASP's gap with the supercell's PAW files differs from our DFT code's in HSE06 by −0.108 eV (−1.5%), and in DD-RSH-CAM by −0.195 eV (−2.2%). The conduction-band bottom is set by our DFT code's gap, so depths below it from VASP's cells would change by as much against VASP's own.", "DD-RSH-CAM's share of exact exchange comes from the electronic permittivity in r²SCAN, and wasn't made self-consistent. Fitted to the screening in the random-phase approximation on r²SCAN's bands, its inverse range is 1.49 Å⁻¹.", "The search can miss a lower structure. In the quickest 59 settled defects of a random sample, twelve further random starting structures at each charge that they held lowered the least energy at some Fermi level by over 0.1 eV in 8, in r²SCAN's first supercell, and by up to 1.3 eV (26% of that gap). This record's search had no such random structures.", "To scale any error here, 0.1 eV is 1.4% of this crystal's gap in HSE06. The tests and other runs of ours that the methods' notes cite mostly used earlier builds of the programs."], "on r²SCAN": ["The band edges are HSE06's, by our DFT code, 7.2 eV apart, with the top placed by VASP. Aligned by the mean electrostatic potential, HSE06's valence-band top lies 0.82 eV below r²SCAN's, and its conduction-band bottom 0.48 eV above r²SCAN's, whose gap is 5.95 eV with the supercell's settings. Unless it is said below, a deep level stays put while those edges move, so its depth changes by that edge's shift.", "The defect's levels aren't settled, since at a charge of −3 a run didn't finish or didn't settle.", "The study goes on without counting those runs of the defect, so none of the numbers below is settled. As the Fermi level rises through the gap, the defect's charge goes from +2 to +1, then 0, then −1, then −2, then −3, then −5. (+2/+1) lies 0.83 eV above the valence-band top and 6.42 eV below the conduction-band bottom. (+1/0) lies 1.91 eV above the valence-band top and 5.33 eV below the conduction-band bottom. (0/−1) lies 2.70 eV above the valence-band top and 4.54 eV below the conduction-band bottom. (−1/−2) lies 5.07 eV above the valence-band top and 2.18 eV below the conduction-band bottom. (−2/−3) lies 5.18 eV above the valence-band top and 2.06 eV below the conduction-band bottom. (−3/−5) lies 6.29 eV above the valence-band top and 0.96 eV below the conduction-band bottom. It takes more than one electron at once, but there the charge −4 lies 0.09 eV higher, so near that a negative U isn't shown.", "At a charge of −1, it has 6 O at 2.04 to 2.21 Å, where Hf had 8 O at 2.12 to 2.26 Å (of which 2 O are now 2.91 Å away), and lies 0.5 Å off the site. At a charge of −2, with one unpaired electron and 82% of the atoms' spin on one Ir, it has 6 O at 2.09 to 2.44 Å, where Hf had 8 O at 2.12 to 2.26 Å (of which 2 O are now 2.91 Å away), and lies 0.5 Å off the site. At a charge of 0, with one unpaired electron and 70% of the atoms' spin on one Ir, it has 6 O at 2.00 to 2.17 Å, where Hf had 8 O at 2.12 to 2.26 Å (of which 2 O are now 2.90 Å away), and lies 0.5 Å off the site. At a charge of +1, it has 7 O at 2.01 to 2.13 Å, where Hf had 8 O at 2.12 to 2.26 Å (of which 1 O is now 2.90 Å away). At a charge of −3, it has 4 O at 2.09 Å and 1 Si at 2.33 Å, where Hf had 8 O at 2.12 to 2.26 Å (of which 4 O are now 2.69 to 3.03 Å away), and lies 0.7 Å off the site, and one O atom has moved 1.3 Å away from the defect's site.", "Formation energy, not settled: 3.32 eV with the Fermi level in mid-gap (1.50 eV at the valence-band top and −6.46 eV at the conduction-band bottom), under the conditions of growth that favour the defect most, with chemical potentials, counted from the elements at 0 K, of −0.66 eV for Ir and −9.45 eV for Hf, in equilibrium with solid IrO₂ from the Materials Project and solid SiO₂ from the Materials Project. Where the energy is below zero, the defect would form until it had moved the Fermi level.", "At a charge of 0 the defect can capture an electron from the conduction-band bottom, which frees 4.54 eV. Its luminescence isn't settled, since its levels aren't, so these numbers are only for information. The atoms then move, by 1.2 amu^½ Å in mass-weighted distance, and give 0.78 eV to phonons, so the emission peaks at 3.76 eV. Of that relaxation, 0.37 eV is the correction for the cell's size, mostly for the ions' polarisation beyond it. The motion and its forces are only those within the cell. By the forces that set off that motion, the phonons' mean energy is 95 meV, and so the Huang–Rhys factor is 8.3. That makes the band 0.64 eV wide at half its height in the cold, and 0.66 eV at 300 K. The two states' parabolas cross 4.5 eV up, which is the classical barrier to capture without light. Any error in HSE06's gap passes into these energies.", "At a charge of +1 and −3 at least one starting structure didn't settle, or moved atoms too far out for this cell, and is left out. Where Ir has a partly filled d or f shell, its levels are less sure, since r²SCAN misplaces such a shell. At a charge of +3 a state with two unpaired electrons lay lowest in PBEsol, but had some of its charge in a band. So the one that was kept, with no unpaired electrons, may be an excited state, and that charge more stable than it seems. At a charge of −5 the correction for the cell's size is 3.1 eV. It takes the charge as a point, and hasn't been tested here at so high a charge, so what rests on that state is less sure than usual. The search stops at a charge of −5, though the defect may have room for more electrons. So a level may be missing, and the formation energy too high where the Fermi level is high.", "The chemical potentials rest on energies at 0 K in r²SCAN, by our DFT code, of the elements, the host and any competing phases, each relaxed within its symmetry and searched for lower magnetic states in small cells. Those phases were picked from lists of known and predicted crystals by earlier calculations and learned potentials' estimates, so one may have been missed. Unmeasured cells that seem to be only the host with a little of the guest weren't counted.", "The formation energy depends only on the difference between the two chemical potentials, and other pairs may give the same."], "on HSE06": ["The defect's levels aren't settled, since at a charge of −3 a run didn't finish or didn't settle. The study goes on without counting those runs of the defect, so none of the numbers below is settled.", "Our DFT code then relaxed the perfect cell and 14 of the defect's structures in HSE06, on the same lattice. The perfect cell's atoms moved by up to 0.01 Å, which gained 0.07 eV, and the defect's structures were given the same moves beforehand. The valence-band top and the gap of 7.24 eV are HSE06's by our DFT code for the crystal's own cell, whose atoms were relaxed likewise, but on a k-mesh and with its symmetry kept. That hardly changed the gap.", "At each structure's end our DFT code searched for a lower electronic state, with the net spin free. The atoms were held in that search, so it can miss a state that is lower only once they have moved. For the states that count it found none more than 0.03 eV lower.", "At a charge of +3 the defect was also relaxed from the structure and spin that it has in DD-RSH-CAM, which gave no clearly lower state that it holds tightly. At a charge of +2 the defect was also relaxed from the structure and spin that it has in DD-RSH-CAM, which gave no clearly lower state that it holds tightly.", "As the Fermi level rises through the gap, the defect's charge goes from +3 to +2, then +1, then 0, then −1, then −2, then −3, then −5. (+3/+2) lies 0.06 eV above the valence-band top and 7.19 eV below the conduction-band bottom. (+2/+1) lies 0.47 eV above the valence-band top and 6.78 eV below the conduction-band bottom. (+1/0) lies 1.83 eV above the valence-band top and 5.42 eV below the conduction-band bottom. (0/−1) lies 2.60 eV above the valence-band top and 4.64 eV below the conduction-band bottom. (−1/−2) lies 5.17 eV above the valence-band top and 2.07 eV below the conduction-band bottom. (−2/−3) lies 5.34 eV above the valence-band top and 1.91 eV below the conduction-band bottom. (−3/−5) lies 6.42 eV above the valence-band top and 0.82 eV below the conduction-band bottom. It takes more than one electron at once (negative U), and there the charge −4 lies 0.21 eV higher.", "Counting from the valence-band top, the study from r²SCAN's energies, in the same gap, has (+2/+1) at 0.83 eV; (+1/0) at 1.91 eV; (0/−1) at 2.70 eV; (−1/−2) at 5.07 eV; (−2/−3) at 5.18 eV; (−3/−5) at 6.29 eV.", "At a charge of −1, it has 6 O at 2.01 to 2.22 Å, where Hf had 8 O at 2.12 to 2.26 Å (of which 2 O are now 2.92 Å away), and lies 0.5 Å off the site. At a charge of 0, with one unpaired electron and 69% of the atoms' spin on one Ir, it has 6 O at 1.97 to 2.16 Å, where Hf had 8 O at 2.12 to 2.26 Å (of which 2 O are now 2.91 Å away), and lies 0.5 Å off the site. At a charge of −2, with one unpaired electron and 80% of the atoms' spin on one Ir, it has 6 O at 2.08 to 2.47 Å, where Hf had 8 O at 2.12 to 2.26 Å (of which 2 O are now 2.90 Å away), and lies 0.5 Å off the site. At a charge of +1, it has 7 O at 1.99 to 2.12 Å, where Hf had 8 O at 2.12 to 2.26 Å (of which 1 O is now 2.91 Å away). At a charge of −3, it has 4 O at 2.07 Å and 1 Si at 2.32 Å, where Hf had 8 O at 2.12 to 2.26 Å (of which 4 O are now 2.71 to 3.05 Å away), and lies 0.7 Å off the site, and one O atom has moved 1.3 Å away from the defect's site.", "The defect's own relaxation in HSE06 gained 0.57 eV at +3, 0.12 eV at +2, 0.08 eV at +1, 0.07 eV at 0, 0.05 eV at −1, 0.07 eV at −2, 0.04 eV at −3, 0.03 eV at −4 and 0.03 eV at −5.", "At a charge of 0 the defect can capture an electron from the conduction-band bottom, which frees 4.64 eV. Its luminescence isn't settled, since its levels aren't, so these numbers are only for information. The atoms then move, by 1.3 amu^½ Å in mass-weighted distance, and give 0.82 eV to phonons, so the emission peaks at 3.82 eV. Of that relaxation, 0.37 eV is the correction for the cell's size, mostly for the ions' polarisation beyond it. The motion and its forces are only those within the cell. By the forces that set off that motion, the phonons' mean energy is 99 meV, and so the Huang–Rhys factor is 8.3. That makes the band 0.67 eV wide at half its height in the cold, and 0.69 eV at 300 K. The two states' parabolas cross 4.5 eV up, which is the classical barrier to capture without light. Any error in HSE06's gap passes into these energies.", "At a charge of +1 and −3 at least one starting structure didn't settle, or moved atoms too far out for this cell, and is left out. Where Ir has a partly filled d or f shell, its levels are less sure, since its starting structures and spins come from semilocal functionals, and a hybrid too can misplace such a shell. That near the valence-band top, and at so high a charge, (+3/+2) may not lie in the gap at all, given the error of the correction for the cell's size. At a charge of −5 the correction for the cell's size is 3.8 eV. It takes the charge as a point, and hasn't been tested here at so high a charge, so what rests on that state is less sure than usual. The search stops at a charge of −5, though the defect may have room for more electrons. So a level may be missing where the Fermi level is high."], "on DD-RSH-CAM": ["The defect's levels aren't settled, since at a charge of −3 a run didn't finish or didn't settle. The study goes on without counting those runs of the defect, so none of the numbers below is settled.", "Our DFT code then relaxed the perfect cell and 13 of the defect's structures in DD-RSH-CAM, on the same lattice. The perfect cell's atoms moved by up to 0.01 Å, which gained 0.30 eV, and the defect's structures were given the same moves beforehand. The valence-band top and the gap of 8.89 eV are DD-RSH-CAM's by our DFT code for the crystal's own cell, whose atoms were relaxed likewise, but on a k-mesh and with its symmetry kept. That narrowed the gap by 0.03 eV. DD-RSH-CAM's share of exact exchange falls from 100% at short range to 27% at long range, which is the inverse of the crystal's electronic permittivity, and is half way between at 0.3 Å. Where a band edge is made of d levels whose shell isn't full, DD-RSH-CAM's gap can be far too wide: by 1 to 3 eV in the monoxides from MnO to NiO (Liu et al., 2020, J. Phys.: Condens. Matter 32, 015502). In our tests it is 0.7 eV too wide in TiO₂, whose shell is empty, and in LiCoO₂, whose cobalt has no moment, it is 6.5 eV where HSE06 gives 4.2.", "At each structure's end our DFT code searched for a lower electronic state, with the net spin free. The atoms were held in that search, so it can miss a state that is lower only once they have moved. For the states that count it found none more than 0.03 eV lower.", "At a charge of +3 the defect was also relaxed from the structure and spin that it has in HSE06, which gave no clearly lower state that it holds tightly.", "As the Fermi level rises through the gap, the defect's charge goes from +3 to +2, then +1, then 0, then −1, then −2, then −3, then −5. (+3/+2) lies 0.88 eV above the valence-band top and 8.02 eV below the conduction-band bottom. (+2/+1) lies 1.31 eV above the valence-band top and 7.58 eV below the conduction-band bottom. (+1/0) lies 2.43 eV above the valence-band top and 6.46 eV below the conduction-band bottom. (0/−1) lies 3.35 eV above the valence-band top and 5.54 eV below the conduction-band bottom. (−1/−2) lies 6.05 eV above the valence-band top and 2.85 eV below the conduction-band bottom. (−2/−3) lies 6.93 eV above the valence-band top and 1.97 eV below the conduction-band bottom. (−3/−5) lies 7.59 eV above the valence-band top and 1.30 eV below the conduction-band bottom. It takes more than one electron at once (negative U), and there the charge −4 lies 0.11 eV higher.", "Counting from the valence-band top, the study from r²SCAN's energies, in HSE06's gap of 7.2 eV, has (+2/+1) at 0.83 eV; (+1/0) at 1.91 eV; (0/−1) at 2.70 eV; (−1/−2) at 5.07 eV; (−2/−3) at 5.18 eV; (−3/−5) at 6.29 eV. That puts (+2/+1) 6.42 eV, (+1/0) 5.33 eV, (0/−1) 4.54 eV, (−1/−2) 2.18 eV, (−2/−3) 2.06 eV and (−3/−5) 0.96 eV below HSE06's conduction-band bottom.", "At a charge of −1, it has 6 O at 1.99 to 2.24 Å, where Hf had 8 O at 2.13 to 2.26 Å (of which 2 O are now 2.92 Å away), and lies 0.5 Å off the site. At a charge of 0, with one unpaired electron and 75% of the atoms' spin on one Ir, it has 6 O at 1.95 to 2.19 Å, where Hf had 8 O at 2.13 to 2.26 Å (of which 2 O are now 2.91 Å away), and lies 0.5 Å off the site. At a charge of −2, with one unpaired electron and 82% of the atoms' spin on one Ir, it has 6 O at 2.10 to 2.52 Å, where Hf had 8 O at 2.13 to 2.26 Å (of which 2 O are now 2.89 Å away), and lies 0.4 Å off the site. At a charge of +1, it has 7 O at 1.99 to 2.11 Å, where Hf had 8 O at 2.13 to 2.26 Å (of which 1 O is now 2.90 Å away). At a charge of −3, it has 4 O at 2.08 Å and 1 Si at 2.33 Å, where Hf had 8 O at 2.13 to 2.26 Å (of which 4 O are now 2.74 to 3.06 Å away), and lies 0.7 Å off the site, and one O atom has moved 1.3 Å away from the defect's site.", "The defect's own relaxation in DD-RSH-CAM gained 0.84 eV at +3, 0.75 eV at +2, 0.13 eV at +1, 0.11 eV at 0, 0.07 eV at −1, 0.14 eV at −2, 0.05 eV at −3, 0.03 eV at −4 and 0.07 eV at −5.", "At a charge of 0 the defect can capture an electron from the conduction-band bottom, which frees 5.54 eV. Its luminescence isn't settled, since its levels aren't, so these numbers are only for information. The atoms then move, by 1.3 amu^½ Å in mass-weighted distance, and give 0.90 eV to phonons, so the emission peaks at 4.64 eV. Of that relaxation, 0.38 eV is the correction for the cell's size, mostly for the ions' polarisation beyond it. The motion and its forces are only those within the cell. By the forces that set off that motion, the phonons' mean energy is 100 meV, and so the Huang–Rhys factor is 9.0. That makes the band 0.71 eV wide at half its height in the cold, and 0.72 eV at 300 K. The two states' parabolas cross 6.0 eV up, which is the classical barrier to capture without light. Any error in DD-RSH-CAM's gap passes into these energies.", "At a charge of +1 and −3 at least one starting structure didn't settle, or moved atoms too far out for this cell, and is left out. Where Ir has a partly filled d or f shell, its levels are less sure, since its starting structures and spins come from semilocal functionals, and a hybrid too can misplace such a shell. At a charge of −5 the correction for the cell's size is 3.8 eV. It takes the charge as a point, and hasn't been tested here at so high a charge, so what rests on that state is less sure than usual. The search stops at a charge of −5, though the defect may have room for more electrons. So a level may be missing where the Fermi level is high.", "No charge more positive than +3 was calculated, though it may reach one, so a level may be missing, and the formation energy too high."]}, "run_times": ["HSE06 single point, with a search for lower states, in our DFT code, 2 runs (96 atoms): 235 to 658 s each on 8 vCPUs (AMD EPYC).", "HSE06 relaxation, with a search for lower states, in our DFT code, 15 runs (96 atoms): 410 to 6,691 s each on 8 vCPUs (AMD EPYC, Intel Xeon).", "HSE06 band edges of the host in our DFT code (12 atoms): 18 s on 16 vCPUs (AMD EPYC).", "HSE06 relaxation of the host's own cell in our DFT code (12 atoms): 39 s on 8 vCPUs (AMD EPYC).", "HSE06 band edges of the host in our DFT code (12 atoms): 88 s on 8 vCPUs (Intel Xeon).", "DD-RSH-CAM single point, with a search for lower states, in our DFT code, 2 runs (96 atoms): 519 to 839 s each on 8 vCPUs (AMD EPYC, Intel Xeon).", "DD-RSH-CAM relaxation, with a search for lower states, in our DFT code, 14 runs (96 atoms): 620 to 12,850 s each on 8 vCPUs (AMD EPYC, Intel Xeon).", "DD-RSH-CAM band edges of the host in our DFT code (12 atoms): 33 s on 16 vCPUs (AMD EPYC).", "DD-RSH-CAM relaxation of the host's own cell in our DFT code (12 atoms): 637 s on 8 vCPUs (Intel Xeon).", "DD-RSH-CAM band edges of the host in our DFT code (12 atoms): 148 s on 8 vCPUs (Intel Xeon)."]}